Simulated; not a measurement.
{"material": "amorphous Ga₂O₃", "defect": "Ta in place of Ga", "method": "These results are calculated by density functional theory, in the hybrid HSE06 unless a key names another functional. The film is modelled by 6 periodic cells, with no surface, which were chosen from 8 for a low energy and a wide gap. First the learned potential PET-MAD-S 1.6 quenched them from the melt at about 50 K/ps, with springs to keep hot anions from pairing. r²SCAN then aged each by keeping whichever of over 100 local disturbances lowered it, and r²SCAN+rVV10 relaxed it to zero stress. Plain r²SCAN then relaxed its atoms once more. Each site is a random Ga atom of a cell. The film only relaxes about the defect, and isn't melted or annealed with it, so an impurity that was there during growth may be bonded otherwise. Our plane-wave PAW DFT code relaxed each charge at fixed volume and spin, first in r²SCAN (500 eV) from distorted starts and from the neighbouring charges' structures, and then in HSE06 (450 eV) from the best of those, at the k-point (¼, ¼, ¼), with Γ too for the band edges. Spin–orbit coupling and zero-point motion are left out. Charged cells have Kumagai and Oba's correction, and vertical levels that of Gake et al., both in our own code, with the film's dielectric constants from perturbation theory in r²SCAN, at Γ in one to three of its cells.", "known_error": "In our tests, mostly on vacancies, H and main-group guests in oxides and nitrides, a site's thermodynamic level in HSE06 moved by 0.05 eV in VASP at the same structures (root mean square), by 0.2 in a cell four times as large, and by 0.2 with 60% more starts, which moved a mean of six sites by 0.1. Most hardly moved, and a few by 1 eV or more. Those starts moved HSE06's vertical levels by 0.4 eV, and formation energies in both HSE06 and r²SCAN by 0.2, apart from two sites in Si₃N₄. Where we compared them, HSE06's gaps of such cells lay from about 1.5 eV under measured ones (SiO₂ and AlN) to about 1 over (Nb₂O₅), so whether a level near an edge is in a real film's gap isn't settled.", "check_against_measurements": "In HSE06, eleven vertical levels in amorphous oxides were 0.9 eV from measured absorption, photoemission and detrapping energies (root mean square), which misses our bar of 0.6, though an absorption also has the attraction that these leave out. The error in a change was 1.2 eV, against 2.1 for predicting none. HSE06's thermodynamic levels in two silicate glasses failed against redox potentials in melts: under 80% of pairs were in order, and changes were worse than predicting none. A melt compensates each charge and these cells don't, and the errors follow the defect's charge, by about 1 eV for each unit.", "definitions": "A level is the Fermi level at which two relaxed charges are equal in energy, whatever barrier lies between them. A vertical level keeps the atoms of its first charge, and has no attraction between electron and hole. Each method's edges are its own highest filled and lowest empty levels of the same cell with nothing added. They can be tail states, and they and the film's own traps can lie on the miscoordinated atoms that a fast quench leaves. U is the level at which a charge gains an electron less that at which it loses one. It is given only at sites where every carrier is on or beside the defect, and the spin on the Ta changes in both steps with no bond between anions made or broken, so its mean needn't be the difference of the mean levels. A carrier counts as spread if under about half of it lies in a sphere of 15 atoms' volume. So small a cell can't hold a shallow, hydrogen-like state. A state with no unpaired electron is spin-restricted. Each method has its own state of each charge, which is the lowest that it found, except that one with a spread carrier has to be 0.7 eV lower to count, and one with a carrier trapped elsewhere 0.5 eV. Charges that weren't tried can be lower, as the film itself can trap further carriers. A bond is any contact within 0.45 Å of the covalent radii's sum that no third atom bridges at over 80°. Formation energies have the Fermi level at the method's own valence edge, and exchange atoms with bcc Ta and α-Ga. They leave out what the glass itself gained, where undoing the defect shows a gain. If the Ta held all the change, its formal valence would be the charge plus 3. An atom's spin or share is that in its Voronoi cell.", "charges_tried": ["+2", "+1", "0", "−1"], "site": "1 of 6", "place_angstrom": [0.75, 6.71, 3.29], "bonds_of_the_Ga_that_was_there_in_r2scan": "O at 1.87, O at 1.87, O at 1.88, O at 1.89 Å", "the_host_cells_atoms_by_number_of_bonds_in_r2scan": {"Ga": {"4": 16, "5": 20, "6": 6}, "O": {"2": 1, "3": 50, "4": 12}}, "structure_before_relaxing_made_from_the_r2scan_host": {"lattice_angstrom": [[11.111, 0.098, 0.059], [0.102, 10.433, 0.263], [0.052, 0.265, 10.515]], "positions_angstrom": {"Ga1": [1.2, 8.9, 10.68], "Ga2": [6.72, 6.31, 1.29], "Ga3": [4.69, 10.46, 4.02], "Ga4": [2.4, 1.36, 5.32], "Ga5": [3.93, 7.1, 3.35], "Ga6": [7.64, 6.76, 4.57], "Ga7": [7.87, 10.58, 6.47], "Ga8": [4.87, 10.24, 7.3], "Ga9": [8.64, 5.41, 9.49], "Ga10": [9.61, 8.95, 4.11], "Ga11": [8.02, 1.93, 9.23], "Ga12": [0.39, 2.63, 6.72], "Ga13": [7.77, 4.08, 3.4], "Ga14": [0.97, 6.97, 7.98], "Ga15": [3.79, 9.96, 0.9], "Ga16": [10.51, 0.43, 1.22], "Ga17": [8.23, 3.24, 6.55], "Ga18": [3.12, 8.26, 6.11], "Ga19": [4.16, 3.68, 3.56], "Ga20": [2.59, 4.76, 1.36], "Ga21": [6.22, 7.37, 7.66], "Ga22": [4.3, 7.14, -0.04], "Ga23": [2.93, 4.66, 9.01], "Ga24": [0.08, 9.61, 6.34], "Ga25": [8.02, 1.29, 3.11], "Ga26": [6.53, 9.09, 2.54], "Ga27": [5.93, 2.19, 5.08], "Ga28": [11.17, 5.56, 0.23], "Ga29": [2.01, 1.66, 2.13], "Ga30": [10.14, 5.52, 5.84], "Ga31": [9.03, 7.78, 7.33], "Ga32": [10.0, 10.26, 9.36], "Ga33": [2.04, 0.91, 8.44], "Ga34": [4.84, 1.81, 9.4], "Ga35": [6.63, 9.51, 9.96], "Ga36": [2.34, 5.07, 5.67], "Ga37": [6.11, 4.3, 9.17], "Ga38": [0.19, 2.93, 9.98], "Ga39": [1.76, 9.59, 3.54], "Ga40": [5.45, 4.99, 6.27], "Ga41": [9.3, 7.79, 1.32], "O42": [0.67, 5.65, 4.84], "O43": [8.42, 4.74, 5.06], "O44": [9.87, 1.63, 9.94], "O45": [1.35, 1.06, 3.73], "O46": [4.57, 8.45, 7.22], "O47": [9.44, 6.3, 0.33], "O48": [6.98, 5.29, 10.53], "O49": [6.32, 3.35, 6.48], "O50": [10.19, 9.11, 7.94], "O51": [9.38, 10.47, 2.79], "O52": [3.31, 0.21, 2.27], "O53": [7.96, 6.62, 8.27], "O54": [5.05, 6.97, 1.65], "O55": [0.92, 10.22, 9.39], "O56": [5.86, 0.36, 5.68], "O57": [6.41, 2.52, 10.02], "O58": [6.35, 0.44, 2.95], "O59": [6.27, 6.57, 5.77], "O60": [1.62, 4.32, 10.32], "O61": [8.36, 1.51, 7.41], "O62": [7.78, 8.47, 3.81], "O63": [10.22, 7.58, 2.89], "O64": [8.16, 10.44, 9.82], "O65": [10.25, 4.5, 9.85], "O66": [0.38, 8.89, 4.62], "O67": [3.64, 5.74, 10.38], "O68": [8.52, 2.85, 2.34], "O69": [0.92, 5.52, 1.83], "O70": [4.03, 4.3, 5.38], "O71": [4.33, 3.49, 8.84], "O72": [3.28, 6.74, 5.17], "O73": [3.1, 8.75, 10.64], "O74": [2.18, 5.53, 7.55], "O75": [7.44, 8.9, 7.27], "O76": [5.54, 0.32, 8.58], "O77": [3.28, 0.93, 7.07], "O78": [2.23, 7.81, 2.95], "O79": [1.09, 9.78, 1.73], "O80": [7.93, 3.86, 8.5], "O81": [5.6, 9.77, 0.94], "O82": [10.49, 6.39, 7.51], "O83": [9.42, 10.05, 5.62], "O84": [0.97, 7.19, 9.83], "O85": [3.13, 3.08, 2.04], "O86": [3.21, 1.14, 9.99], "O87": [0.48, 1.89, 1.13], "O88": [9.24, 7.21, 5.5], "O89": [3.11, 9.82, 5.07], "O90": [5.81, 7.92, 9.49], "O91": [5.99, 3.47, 3.66], "O92": [4.11, 1.82, 4.41], "O93": [7.49, 8.07, 1.14], "O94": [7.46, 5.83, 2.9], "O95": [3.5, 5.32, 2.93], "O96": [1.15, 2.55, 8.43], "O97": [0.75, 0.82, 6.42], "O98": [10.28, 9.09, 0.47], "O99": [5.37, 5.64, 8.01], "O100": [1.76, 3.19, 5.65], "O101": [7.83, 1.84, 4.92], "O102": [1.56, 8.43, 7.06], "O103": [5.03, 8.63, 3.61], "O104": [10.06, 3.75, 6.6], "Ta105": [0.75, 6.71, 3.29]}}, "gap_in_hse06_ev": 3.86, "gap_in_r2scan_ev": 2.68, "levels": [{"charges": "+2/+1", "above_valence_edge_in_hse06_ev": 3.8, "below_conduction_edge_in_hse06_ev": 0.06, "above_valence_edge_in_r2scan_ev": 3.02}, {"charges": "+1/0", "above_valence_edge_in_hse06_ev": null, "below_conduction_edge_in_hse06_ev": null, "notes_on_hse06": ["Here there is no value, as a carrier is spread over the cell at charge 0."]}, {"charges": "0/−1", "above_valence_edge_in_hse06_ev": null, "below_conduction_edge_in_hse06_ev": null, "notes_on_hse06": ["Here there is no value, as a carrier is spread over the cell at charge 0 and −1."]}], "vertical_levels": [{"from_charge": "+1", "to_charge": "+2", "above_valence_edge_in_hse06_ev": 2.67, "below_conduction_edge_in_hse06_ev": 1.2}], "states_in_hse06": [{"charge": "+2", "unpaired_electrons": 0, "lowest_of_the_charges_tried_at_fermi_levels": "below 3.80 eV", "formation_energy_in_r2scan_ev": -6.26, "correction_included_in_hse06_ev": 0.89, "bonds_of_the_added_Ta": "O at 1.92, O at 1.95, O at 1.98, O at 1.98, O at 2.11, O at 2.15 Å", "unpaired_electrons_tried_in_either_method": [0], "starts": {"HSE06": 1, "r²SCAN": 7}, "largest_force_ev_per_angstrom": 0.044, "relaxed_positions_of_atoms_that_moved_over_0.15_angstrom": {"Ga5": [4.12, 7.19, 3.0], "Ga6": [7.54, 6.93, 4.56], "Ga22": [4.31, 7.17, -0.2], "Ga30": [9.96, 5.41, 5.88], "Ga36": [2.24, 4.98, 5.82], "Ga39": [1.87, 9.7, 3.49], "O42": [0.44, 5.44, 4.78], "O43": [8.34, 4.57, 5.19], "O46": [4.49, 8.34, 7.09], "O47": [9.44, 6.22, 0.47], "O54": [5.14, 6.99, 1.45], "O56": [5.75, 0.25, 5.54], "O60": [1.59, 4.38, 10.46], "O66": [0.5, 8.71, 4.51], "O69": [1.0, 5.75, 1.95], "O70": [3.98, 4.49, 5.39], "O72": [2.47, 6.75, 5.05], "O78": [2.4, 7.88, 2.85], "O83": [9.56, 9.98, 5.62], "O85": [3.08, 3.2, 2.16], "O90": [5.81, 7.98, 9.35], "O95": [3.63, 5.43, 2.92], "O101": [7.78, 1.66, 4.92], "Ta105": [0.9, 6.86, 3.58]}}, {"charge": "+1", "unpaired_electrons": 1, "carriers": "on or beside the defect", "lowest_of_the_charges_tried_at_fermi_levels": "above 3.80 eV", "formation_energy_in_r2scan_ev": -3.23, "correction_included_in_hse06_ev": 0.29, "bonds_of_the_added_Ta": "O at 1.94, O at 2.01, O at 2.02, O at 2.07, O at 2.15, O at 2.37 Å", "atoms_with_most_spin": [{"atom": "Ta105", "spin": 0.74}], "unpaired_electrons_tried_in_either_method": [1], "starts": {"HSE06": 1, "r²SCAN": 6}, "largest_force_ev_per_angstrom": 0.028, "relaxed_positions_of_atoms_that_moved_over_0.15_angstrom": {"Ga5": [3.99, 7.16, 3.19], "Ga6": [7.56, 6.91, 4.57], "Ga30": [10.0, 5.41, 5.95], "Ga39": [1.85, 9.7, 3.47], "O42": [0.54, 5.51, 4.96], "O43": [8.38, 4.57, 5.18], "O66": [0.48, 8.78, 4.52], "O69": [0.99, 5.68, 1.91], "O72": [2.78, 6.76, 4.97], "O78": [2.34, 7.94, 2.8], "O95": [3.69, 5.37, 2.87], "O101": [7.79, 1.68, 4.91], "Ta105": [0.84, 6.86, 3.61]}}, {"charge": "0", "unpaired_electrons": 2, "carriers": "some spread over the cell", "bonds_of_the_added_Ta": "O at 1.93, O at 2.01, O at 2.02, O at 2.07, O at 2.15, O at 2.37 Å", "atoms_with_most_spin": [{"atom": "Ta105", "spin": 0.74}], "other_minima": [{"uncorrected_energy_over_this_in_hse06_ev": 0.22, "unpaired_electrons": 0}], "unpaired_electrons_tried_in_either_method": [0, 2], "starts": {"HSE06": 4, "r²SCAN": 11}, "largest_force_ev_per_angstrom": 0.024, "relaxed_positions_of_atoms_that_moved_over_0.15_angstrom": {"Ga5": [3.99, 7.15, 3.19], "Ga6": [7.55, 6.92, 4.57], "Ga30": [9.99, 5.41, 5.94], "Ga39": [1.85, 9.7, 3.47], "O42": [0.54, 5.5, 4.95], "O43": [8.38, 4.57, 5.18], "O66": [0.48, 8.77, 4.52], "O69": [0.99, 5.67, 1.91], "O72": [2.78, 6.76, 4.97], "O78": [2.34, 7.94, 2.79], "O95": [3.69, 5.37, 2.87], "O101": [7.79, 1.69, 4.91], "Ta105": [0.84, 6.86, 3.6]}}, {"charge": "−1", "unpaired_electrons": 1, "carriers": "some spread over the cell", "bonds_of_the_added_Ta": "O at 1.93, O at 2.01, O at 2.02, O at 2.07, O at 2.15, O at 2.36 Å", "atoms_with_most_spin": [{"atom": "Ta105", "spin": 0.74}], "other_minima": [{"uncorrected_energy_over_this_in_hse06_ev": 0.7, "unpaired_electrons": 3}], "unpaired_electrons_tried_in_either_method": [1, 3], "starts": {"HSE06": 4, "r²SCAN": 12}, "largest_force_ev_per_angstrom": 0.034, "relaxed_positions_of_atoms_that_moved_over_0.15_angstrom": {"Ga5": [3.99, 7.15, 3.19], "Ga6": [7.55, 6.92, 4.57], "Ga30": [9.99, 5.42, 5.93], "Ga39": [1.85, 9.7, 3.47], "O42": [0.53, 5.5, 4.93], "O43": [8.37, 4.57, 5.18], "O66": [0.48, 8.77, 4.51], "O69": [0.99, 5.66, 1.92], "O72": [2.78, 6.76, 4.96], "O78": [2.34, 7.94, 2.78], "O95": [3.7, 5.37, 2.86], "Ta105": [0.84, 6.86, 3.6]}}]}